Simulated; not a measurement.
{"compound": "Cr(C12H15N)(CO)3", "formula": "C15H15CrNO3", "g_per_mol": 309.3, "ligands_with_charges_guessed_from_their_bond_lengths": {"C12H15N": "C=CCN1CC(C)c2ccccc21, bound by 6 C", "CO": "[C-]#[O+], bound by 1 C"}, "crystal": "The start is a measured structure (at 293 K, Hechun Lin et al., 2006, doi:10.1021/jo060154i; COD 4021635). As it's used here, it's in P2_1/c and is made of molecules, with 4 C15H15CrNO3 in a primitive cell.", "method": "Plane-wave PAW DFT in VASP 6.6.1, at 520 eV, without spin–orbit coupling. rev-vdW-DF2 relaxed the crystal, with its cell and in its starting symmetry unless a mode at Γ proved clearly unstable, and the free molecule. r²SCAN-D4, r²SCAN+rVV10 and, in all but the dearest crystals, PBE0-D4 are single points on those structures. The compound is taken to stay this crystal and to evaporate whole: melting, other crystal forms, the loss of a ligand and decomposition weren't calculated, so a value doesn't show that it can be sublimed. Each molecule is in a cube that keeps it over 9 Å from its images, with a dipole correction. The crystal's k-mesh is 2×2×2 for its energies, in a primitive cell of 9.4×11.6×13.7 Å, and repeats over at least 10.5 Å for its relaxation. PBE0's exact exchange is cut off at 7 Å in both phases. No larger or smaller molecule was tried in the vapour. Its vibrations weren't calculated, so it has no vapour pressure, and the crystal's stability is untested.", "known_errors": ["In a check against measurements, rev-vdW-DF2 met our marks for enthalpies and temperatures, but missed our mark for changes between like compounds. They're mostly halides, carbonyls, cyclopentadienyls and β-diketonates, with no amide or alkoxide. Some vibrations, single points and gases' shapes were redone after its first scores.", "On 69 measured crystals the enthalpy's mean error was 13% in rev-vdW-DF2, 13% in r²SCAN-D4, 19% in r²SCAN+rVV10 and 11% in PBE0-D4, with biases of +8%, +3%, +17% and +3%. Part of that is the measurements', as two of one compound differ by 13% on average, in the 39 that have several. In rev-vdW-DF2 the change between 92 like pairs was off by 14 kJ/mol (81% of its mean size), with the right sign in 40 of the 53 changes of 10 kJ/mol or more.", "On 29, the kelvins at which a measured pressure is reached were off by 8%, 12%, 8% and 12%, in that order of methods, and the pressures by a mean 1.0, 1.6, 1.0 and 1.7 powers of ten. For the 16 metal-organics, hypothetical packings included, log10 of the calculated pressure over the measured one averaged +1.2, +1.9, +0.1 and +2.4, and 9 M(acac)3's entropies of sublimation were 12 to 20% too high, which r²SCAN+rVV10's high enthalpies offset.", "Hypothetical packings were off by 24% in 25 enthalpies and 15% in 6 temperatures, in rev-vdW-DF2. The worst temperature, ZrBr4's, was off by -44%.", "A second DFT program, our DFT code, repeated 44 early crystals' static energies on the same structures. It differed by a mean 1.5% in r²SCAN+rVV10, but was always lower in rev-vdW-DF2: by 4 to 7% for compounds with carbon, and by up to 18% for halides.", "In small crystals, 680 eV (six tested) or finer grids (five) moved the static energies by 0.6% at most. Another 3 Å on the least vacuum and the mesh's least repeat (eleven) moved them by up to 0.3%, or 2% in SbI3. A larger cell for the vibrations moved six crystals' entropies by up to 1.6%, and their lowest optical modes by up to 7%, but in 39 whose first cell had forces of over 0.04 eV/Å it moved the entropy by up to 6%, and in 17 of those a low mode by 10 to 58%. ", "For a random 30 early molecules of over 35 atoms, a longer search of the gas's shapes, from another seed, gained at most 0.6 kJ/mol (0.3% of the static energy). "], "spin": {"net_unpaired_electrons": "0", "about": "No other spin of the crystal's own molecule was calculated."}, "sublimation": [{"change": "Cr(C12H15N)(CO)3, crystal → Cr(C12H15N)(CO)3, gas", "static_energy_kJ_per_mol": {"rev-vdW-DF2": 127.5, "r²SCAN-D4": 119.3, "r²SCAN+rVV10": 131.7, "PBE0-D4": 116.9, "range": "14.8 kJ/mol, 12% of their mean size"}, "enthalpy_at_298_K_kJ_per_mol_guessed_as_2RT_less": {"rev-vdW-DF2": 122.6, "r²SCAN-D4": 114.3, "r²SCAN+rVV10": 126.8, "PBE0-D4": 111.9, "range": "14.9 kJ/mol, 13% of their mean size"}}], "parts_of_the_first_static_energy_kJ_per_mol": {"parting_the_rigid_molecules_in_rev-vdW-DF2": 135.7, "their_relaxing_in_the_gas_in_rev-vdW-DF2": -8.2, "the_D4_term_of_r²SCAN-D4": 65.4, "the_D4_term_of_PBE0-D4": 105.6}, "in_rev-vdW-DF2": {"mean_bonds_Å": {"measured": {"Cr–C": 2.103}, "relaxed_crystal": {"Cr–C": 2.112}, "gas": {"Cr–C": 2.099}}, "crystal": {"density_g_per_cm3": 1.463, "short_contacts_between_molecules_Å": {"O···H": 2.23, "C···H": 2.69, "C···C": 3.34, "Cr···C": 4.34}, "space_group": "P2_1/c", "hall_symbol": "-P 2ybc", "cell_Å_and_degrees": [11.565, 9.437, 14.531, 90.0, 117.707, 90.0], "fractional_sites": "Cr 0.1928 0.6896 0.6482; O 0.1188 0.5037 0.7788; O 0.3478 0.4371 0.6472; O 0.4159 0.7700 0.8538; N 0.1975 0.0547 0.6508; C 0.1438 0.5794 0.7254; C 0.2884 0.5389 0.6467; C 0.3291 0.7430 0.7715; C 0.3100 0.1638 0.9118; C 0.2352 0.0801 0.8321; C 0.1628 0.1313 0.7216; C 0.4509 0.8994 0.5919; C 0.3290 0.0671 0.6585; C 0.3225 0.9709 0.5701; C 0.9874 0.7345 0.5371; C 0.0510 0.6814 0.4816; C 0.0332 0.8576 0.6007; C 0.1658 0.7505 0.4912; C 0.1409 0.9314 0.6028; C 0.2116 0.8719 0.5530; H 0.3208 0.2762 0.8986; H 0.3628 0.1252 0.9915; H 0.2252 0.9670 0.8447; H 0.1835 0.2447 0.7179; H 0.0564 0.1204 0.6918; H 0.5263 0.9794 0.6048; H 0.4391 0.8327 0.5260; H 0.4857 0.8324 0.6618; H 0.4033 0.0275 0.7351; H 0.3509 0.1783 0.6502; H 0.2881 0.0354 0.4982; H 0.9024 0.6790 0.5333; H 0.0149 0.5859 0.4345; H 0.9839 0.8941 0.6445; H 0.2194 0.7073 0.4523"}, "gas": {"Cr(C12H15N)(CO)3": {"search": "The learned potential OrbMol-v2 relaxed 40 shaken starts, with any groups turned, and no other isomer tried. DFT relaxed the shape that it has in the crystal's start, and the potential's lowest. The second ended lower, by 3.2 kJ/mol. One ring was then turned halfway to its next atom and it was relaxed again, which gained under 0.3 kJ/mol, if anything.", "ligand_atoms_at_bonding_distance": "Cr has 9 C", "dipole_D": 6.86, "structure_Å": "Cr -0.297 0.319 -1.046; O -0.413 2.884 -2.599; O -2.656 -0.612 -2.646; O -2.188 1.507 0.959; N 0.681 -0.386 2.108; C -0.370 1.884 -1.988; C -1.734 -0.245 -2.020; C -1.451 1.041 0.171; C 3.265 0.350 3.182; C 2.196 1.121 3.380; C 0.801 0.826 2.902; C -1.764 -2.846 0.770; C -0.435 -1.317 2.358; C -0.395 -2.307 1.172; C 1.861 0.323 -1.379; C 1.322 -0.824 -2.009; C 1.684 0.566 0.011; C 0.515 -1.718 -1.253; C 0.960 -0.387 0.763; C 0.328 -1.494 0.122; H 3.193 -0.593 2.635; H 4.246 0.634 3.566; H 2.294 2.062 3.933; H 0.407 1.696 2.335; H 0.134 0.721 3.776; H -2.429 -2.019 0.477; H -2.228 -3.395 1.603; H -1.687 -3.539 -0.081; H -1.395 -0.763 2.354; H -0.315 -1.810 3.334; H 0.265 -3.156 1.442; H 2.413 1.050 -1.975; H 1.453 -0.973 -3.080; H 2.102 1.458 0.476; H 0.024 -2.559 -1.746"}}}, "doubts": ["Some of these results are doubtful; see the notes after them."], "notes_on_the_results": {"doubts": ["Free Cr(C12H15N)(CO)3 wasn't fully relaxed, and has a force of 0.04 eV/Å."]}, "run_times": ["r²SCAN single point on a molecule, to choose its spin, in VASP (35 atoms): 84 s on 16 vCPUs (AMD EPYC).", "rev-vdW-DF2 relaxation of a crystal and its cell in VASP (140 atoms): 5,153 s on 16 vCPUs (Intel Xeon).", "single points on a crystal, up to r²SCAN+rVV10, in VASP (140 atoms): 1,633 s on 16 vCPUs (AMD EPYC).", "single points on a crystal, up to PBE0, in VASP (140 atoms): 12,739 s on 32 vCPUs (AMD EPYC).", "rev-vdW-DF2 single point on a molecule in its crystal's shape, in VASP (35 atoms): 156 s on 16 vCPUs (Intel Xeon).", "a search of a molecule's shapes, with the learned potential OrbMol-v2 (35 atoms): 119 s on 8 vCPUs (Intel Xeon).", "rev-vdW-DF2 relaxation of a molecule in VASP, 3 runs (35 atoms): 1,381 to 2,134 s each on 16 vCPUs (AMD EPYC, Intel Xeon).", "single points on a molecule, up to r²SCAN+rVV10, in VASP (35 atoms): 563 s on 16 vCPUs (Intel Xeon).", "single points on a molecule, up to PBE0, in VASP (35 atoms): 417 s on 16 vCPUs (AMD EPYC)."]}